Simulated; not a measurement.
{"formula": "Ag4ICl3", "space_group": "I-42m", "property": "refractive index and optical absorption", "method": {"name": "r²SCAN+rVV10 by independent particles, moved to HSE06's gap, without excitons, local fields, phonons or spin–orbit coupling", "program": "dft", "known_error": "In our tests on 54 crystals with direct gaps over 1.2 eV, it missed the refractive index measured below the gap by 3% on average, while Abbe numbers were about a quarter too high, and absorption near the edge was often only half the measured."}, "notes": ["The onsets share the error of HSE06's gap. In our tests on 80 compounds of Cu or Ag, HSE06 missed the measured gap by 0.35 eV on average, and was usually too narrow.", "The remaining notes are on the crystal's structure and ground state.", "r²SCAN+rVV10 puts Cu's and Ag's filled d levels too high, so such a compound's gap is typically 1 to 2 eV too narrow, and can close."], "caution": "Some of these results are doubtful; see the notes after them.", "structure": {"cell": {"a": 6.071, "c": 12.173}, "sites": [["Ag", "8i", 0.2339, 0.2339, 0.3674], ["I", "2a", 0, 0, 0], ["Cl", "2b", 0, 0, 0.5], ["Cl", "4d", 0, 0.5, 0.25]], "relaxed_in": "r²SCAN+rVV10", "starting_structure": "a calculated one from the Open Quantum Materials Database"}, "values": {"refractive_index_at_long_wavelengths": 1.96, "electronic_permittivity": 3.83, "refractive_index_at_589_nm": 2.04, "refractive_index_at_589_nm_by_polarisation": {"across c": 2.04, "along c": 2.05}, "birefringence_at_long_wavelengths": 0.005, "birefringence_at_589_nm": 0.007, "abbe_number": null, "onset_of_direct_absorption_at_1_per_μm_eV": 2.58, "onset_above_band_gap_eV": 0.02, "onset_of_direct_absorption_at_10_per_μm_eV": 4.57, "direct_absorption_at_589_nm_per_μm": 0, "efficiency_of_an_ideal_solar_cell_0.5_μm_thick_by_direct_absorption_percent": 10.7}, "ground_state": {"method": "r²SCAN+rVV10", "program": "dft", "energy_above_hull_meV_per_atom": 76, "magnetic_order": "none"}, "notes_on_the_results": {"notes": ["Every transition is moved up by 1.00 eV, which makes the least direct gap 2.56 eV, as in HSE06. That is also its band gap.", "The transition across r²SCAN+rVV10's least direct gap, at Γ, is allowed: its Kane energy 2|p|²/m is 2.84 eV, as a mean over polarisations (2.8 across c and 2.9 along c). That is summed over the 3 transitions within about 0.03 eV of the lowest.", "The polarisations' onsets lie close together: their spread, from where one reaches 1 per μm to where all do, is 0.02 eV.", "Up to 10 eV, the mean ε₂, smoothed by 0.1 eV, has peaks of 1.8 at 5.5 eV, 6.5 at 8.1 eV and 6.1 at 9.7 eV.", "The mean index rises by 0.1463 from 656 to 486 nm, for an Abbe number of 7.1, which doesn't count, since the crystal absorbs at or near those wavelengths.", "Sunlight (AM1.5G) offers 5.5 mA/cm² above the band gap of 2.56 eV, of which a film 500 nm thick on a mirror, with no reflection at its front, absorbs 5.2. With only the radiative loss of a perfect absorber with that gap, a film's efficiency would be 10.7%.", "Spin–orbit coupling, which is left out, narrows the least direct gap by 0.09 eV, and may move the onsets by as much."]}, "run_times": {"this_property": ["HSE06 single point with band energies (8 atoms, 75 k-points, bands at 4 k-points): 49 s on 16 vCPUs (Intel Xeon).", "r²SCAN+rVV10 single point with independent-particle optics (8 atoms, 75 k-points, 98 bands, k·p interpolation between the k-points): 36 s on 4 vCPUs (Intel Xeon).", "r²SCAN+rVV10 single point with independent-particle optics (8 atoms, 75 k-points, 1 k-point for the optics, 16 empty bands): 24 s on 4 vCPUs (Intel Xeon).", "Together these used 17 vCPU-minutes."]}}